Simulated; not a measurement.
{"film": "amorphous In–Ga oxide (In:Ga = 1:5)", "defect": "two H in an oxygen vacancy", "method": "Plane-wave PAW DFT in VASP 6.6.1, with the potentials In_d, Ga_d_GW, Zn, O and H, at 450 eV, in a periodic amorphous cell of about 72 metal atoms, made self-consistent at the one k-point (¼, ¼, ¼). Each run begins with a rough one in PBEsol, which in a charged cell gives a BRMIX warning, as it starts from neutral atoms. Every run is a single point at a structure that r²SCAN relaxed in our DFT code, in a cell that a learned potential had quenched. A defect's structure is a minimum from a search about one site. It needn't be the lowest there, nor its charge the stable one. The cell has one defect for about 100 O, and a uniform background cancels any charge. Its O are matched to the perfect film's by the least movement, which also names any vacant site, and a distance from the defect is from the nearest of that site and its H. r²SCAN and LAK are meta-GGAs, and HSE06 is a screened hybrid. A quadrupole coupling, as NMR sees it, is C_Q = eQV_zz/h, where V_zz is the largest principal value in size of the electric field gradient at the nucleus, with the atoms at rest and no spin. η is that tensor's asymmetry, from 0 to 1, and near 1 the sign of C_Q means little. Q is 2.85783 for ²H, −25.58 for ¹⁷O, 772 for ¹¹⁵In, 107 for ⁷¹Ga and 122 for ⁶⁷Zn, in mb (Pyykkö, Mol. Phys. 116, 1328, 2018), the last good to 8%. The cores are frozen, so their polarisation is left out. The atoms described are any H, any hydroxyl's O, the nearest metal to any H on metal and, where electrons are trapped, the nearby metal or pair of metals whose spheres gain most s electrons in r²SCAN. Beside an H, those must also match the metals that hold the electrons in our DFT code. If that leaves no O or no metal, the most changed one is added, which is that within 4 Å whose 1s level the defect moves most, up or down. In, Ga and Zn count as bonded to O within 2.65, 2.35 and 2.5 Å, and to H within 2.45, 2.2 and 2.25, and H to O within 1.3. Sites with no such form, which can be most of them, give no value. Two sites that lead to one form count once, and a quantity is over those that have it in all its methods.", "film's_making": "The film is modelled by 8 cubic, periodic and stoichiometric cells of 180 atoms, with no surface and no hydrogen of their own. A learned potential cooled each from a melt, at 10 K/ps from 1,900 to 700 K, at no pressure. r²SCAN relaxed the cells to zero pressure, though a cube keeps a shear stress of about 1 GPa, and aged them: it put a vacancy (neutral, and +2) or a proton at each O, or a hydride beside each metal atom, relaxed, undid that and relaxed again, and kept any form that was over 0.04 eV lower with no O–O or metal–metal bond. A wider search can still find lower ones. A sputtered or ALD film isn't made so, and its structure may differ.", "known_errors": "Against PySCF's r²SCAN with all electrons in 11 small molecules, the gradients at In, Ga and Zn were on average 10 to 12% too small with the usual potentials, and 2 to 4% with semicore ones, which free the next s and p shells. With either they were about 4% too small at O, and 3% too large at H. In four cells of amorphous InGaZnO₄, semicore potentials raised In's by 10%, Ga's by 9% and Zn's by 4%. No value here is corrected for that. In five defects' cells with the usual potentials, a cutoff of 600 eV or four k-points moved an element's in r²SCAN by under 1% on average. No larger cell was tried, and no second code has repeated a film.", "lab_check": "Against seven measured couplings of Zn, Ga and O in crystalline oxides and hydroxides, r²SCAN's median miss was 20%, which misses our bar of 15%, LAK's 20% and HSE06's 18%. r²SCAN's were 20 to 26% too small at three Ga, 43% at the one Zn, and up to 17% too large at three O. With semicore potentials, which we tried afterwards, its median miss was 18%. We found none at In or H, or in a film.", "summary_of": "Quadrupole couplings", "density_g/cm³": 5.5, "cells": 8, "the size of ²H's C_Q at a hydroxyl's H at charge +2, in MHz": {"values": 9, "how_many_of_those_are_of_a_form_that": {"leaves a lasting rearrangement of the film": 1, "lies over another that a wider search found at its site": 1}, "mean": {"r²SCAN": 0.217, "LAK": 0.216, "HSE06": 0.218}, "standard_deviation": {"r²SCAN": 0.04, "HSE06": 0.04}, "least": {"r²SCAN": 0.166, "LAK": 0.163, "HSE06": 0.166}, "most": {"r²SCAN": 0.289, "LAK": 0.289, "HSE06": 0.291}}, "the size of ²H's C_Q at an H on metal at charge +2, in MHz": {"values": 9, "how_many_of_those_are_of_a_form_that": {"leaves a lasting rearrangement of the film": 1, "lies over another that a wider search found at its site": 1}, "mean": {"r²SCAN": 0.068, "LAK": 0.071, "HSE06": 0.07}, "standard_deviation": {"r²SCAN": 0.013, "LAK": 0.014, "HSE06": 0.013}, "least": {"r²SCAN": 0.04}, "most": {"r²SCAN": 0.082, "LAK": 0.086, "HSE06": 0.083}}, "the size of ²H's C_Q at an H on metal at charge 0, in MHz": {"values": 16, "how_many_of_those_are_of_a_form_that": {"leaves a lasting rearrangement of the film": 2}, "mean": {"r²SCAN": 0.07, "LAK": 0.072, "HSE06": 0.071}, "standard_deviation": {"r²SCAN": 0.02, "LAK": 0.02, "HSE06": 0.019}, "least": {"r²SCAN": 0.039, "LAK": 0.04, "HSE06": 0.04}, "most": {"r²SCAN": 0.101, "LAK": 0.105, "HSE06": 0.102}, "mean_by_the_atom's_neighbours,_or_for_a_hydroxyl's_H_by_its_O's": {"Ga (5 values)": {"r²SCAN": 0.074, "LAK": 0.077, "HSE06": 0.074}, "Ga2 (7 values)": {"r²SCAN": 0.07, "LAK": 0.073, "HSE06": 0.072}, "InGa (4 values)": {"r²SCAN": 0.064, "LAK": 0.066, "HSE06": 0.065}}}, "the size of ¹⁷O's C_Q at a hydroxyl's O at charge +2, in MHz": {"values": 9, "how_many_of_those_are_of_a_form_that": {"leaves a lasting rearrangement of the film": 1, "lies over another that a wider search found at its site": 1}, "mean": {"r²SCAN": 5.9, "LAK": 5.88, "HSE06": 5.99}, "standard_deviation": {"r²SCAN": 1.07, "LAK": 0.93, "HSE06": 1.13}, "most": {"r²SCAN": 7.3, "LAK": 7.11, "HSE06": 7.43}}, "the size of ¹⁷O's C_Q at the most changed O within 4 Å at charge 0, in MHz": {"values": 8, "how_many_of_those_are_of_a_form_that": {"leaves a lasting rearrangement of the film": 1}, "mean": {"r²SCAN": 3.83, "LAK": 3.58, "HSE06": 3.99}, "standard_deviation": {"r²SCAN": 1.51, "LAK": 1.38, "HSE06": 1.57}, "least": {"r²SCAN": 1.76, "LAK": 1.7, "HSE06": 1.81}, "most": {"r²SCAN": 5.48, "LAK": 5.1, "HSE06": 5.68}}, "the size of ⁷¹Ga's C_Q at the nearest metal to an H on metal at charge +2, in MHz": {"values": 9, "how_many_of_those_are_of_a_form_that": {"leaves a lasting rearrangement of the film": 1, "lies over another that a wider search found at its site": 1}, "mean": {"r²SCAN": 20.7, "LAK": 20.8, "HSE06": 21.4}, "standard_deviation": {"r²SCAN": 9.8, "LAK": 9.8, "HSE06": 10.0}, "least": {"r²SCAN": 6.7, "LAK": 6.8, "HSE06": 7.2}, "most": {"r²SCAN": 39.5, "LAK": 39.8, "HSE06": 40.6}, "mean_by_the_atom's_neighbours,_or_for_a_hydroxyl's_H_by_its_O's": {"3 O and 1 H (4 values)": {"r²SCAN": 14.7, "LAK": 14.7, "HSE06": 15.2}, "4 O and 1 H (5 values)": {"r²SCAN": 25.6, "LAK": 25.7, "HSE06": 26.4}}}, "the size of ⁷¹Ga's C_Q at the nearest metal to an H on metal at charge 0, in MHz": {"values": 16, "how_many_of_those_are_of_a_form_that": {"leaves a lasting rearrangement of the film": 2}, "mean": {"r²SCAN": 22.1, "LAK": 22.2, "HSE06": 22.8}, "standard_deviation": {"r²SCAN": 7.4, "LAK": 7.4, "HSE06": 7.6}, "least": {"r²SCAN": 10.5, "LAK": 10.6, "HSE06": 10.8}, "most": {"r²SCAN": 34.2, "LAK": 34.3, "HSE06": 35.1}, "mean_by_the_atom's_neighbours,_or_for_a_hydroxyl's_H_by_its_O's": {"3 O and 1 H (5 values)": {"r²SCAN": 23.6, "LAK": 23.5, "HSE06": 24.3}, "4 O and 1 H (10 values)": {"r²SCAN": 20.5, "LAK": 20.6, "HSE06": 21.0}}}}